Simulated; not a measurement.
{"formula": "CaLa2Pt9", "space_group": "R-3m", "property": "orbital make-up of the electronic states", "method": {"name": "r²SCAN, with Löwdin's projections of the states", "program": "our DFT code", "known_error": "In our tests on 61 crystals, our DFT code and VASP agreed within 0.05 eV on a centre and 1 point on a share nine times in ten, but another choice of orbitals often changes a share by 10 to 60% of itself, and typically moves a centre by 0.1 eV, or by 0.3 for an early metal's d and 0.7 for a metal's p."}, "notes": ["Our DFT code projects the states on free atoms' orbitals, made orthogonal by Löwdin's method, and our own script averages over energy, so counts and shares are approximate.", "A shell's centre is the mean energy of the middle 80% of its filled states, over all its element's atoms, and its marks are the means around their 10% and 90% points. Its count includes its share of the bonds, so a formally empty shell has one too.", "Energies are from the Fermi level, and states are counted down to −12 eV, or −17 for La 5d. A shell may have gaps between its marks, so its centre is a mean and needn't be a level. Weight in a distant band can pull a mark far out, and the centre too.", "Densities of states are of both spins, and are converged to about 5%, except beside narrow peaks and in dips. Those at the Fermi level are averaged over about 0.1 eV, so beside a steep edge they take in its tail.", "The rest of the states lies in shells that aren't named, such as most elements' outer s, or in no orbital, as between the atoms. Most metals' empty p shells aren't projected on, so their neighbours' counts and shares take in part of that weight.", "The empty d shell of Ca is projected on for the shares, and not for the counts.", "The d shells of Ca and La are wide enough to take in part of the neighbours' states, so their weight in the filled states and at the Fermi level can be too high.", "The f shell of La is empty in the free atom, so its count is mixed in from other states, and its weight in the filled states and at the Fermi level depends much on the projection.", "These states are calculated without spin–orbit coupling, which would split Pt 5d."], "values": {"filled_shells": {"La 5d": {"electrons_per_atom": 2.2, "centre_eV": -3.51, "lower_mark_eV": -6.0, "upper_mark_eV": -1.1}, "La 4f": {"electrons_per_atom": 0.2, "centre_eV": -2.6, "lower_mark_eV": -5.0, "upper_mark_eV": -0.7}, "Pt 5d": {"electrons_per_atom": 9.0, "centre_eV": -3.4, "lower_mark_eV": -5.6, "upper_mark_eV": -1.2}}, "states_at_the_fermi_level_per_eV_per_atom": 0.72, "mean_states_per_eV_per_atom_in_ranges_from_the_fermi_level": {"−1.5 to 0 eV": 0.75, "−0.3 to 0 eV": 0.62, "0 to 0.3 eV": 0.81, "0 to 1.5 eV": 0.55}, "shares_at_the_fermi_level_percent": {"Pt 5d": 73, "La 5d": 8, "Ca 3d": 2, "La 4f": 1, "the rest": 16}, "states_at_the_fermi_level_per_eV_per_atom_of_its_element": {"Ca 3d": 0.19, "La 5d": 0.33, "La 4f": 0.052, "Pt 5d": 0.71}}, "structure": {"cell": {"a": 5.444, "c": 26.817}, "sites": [["Ca", "3a", 0, 0, 0], ["La", "6c", 0, 0, 0.1379], ["Pt", "3b", 0, 0, 0.5], ["Pt", "6c", 0, 0, 0.3324], ["Pt", "18h", 0.1651, 0.8349, 0.25]], "relaxed_in": "r²SCAN", "starting_structure": "a calculated one from the Alexandria database"}, "ground_state": {"method": "r²SCAN", "program": "our DFT code", "energy_above_hull_meV_per_atom": 55, "magnetic_order": "none"}, "notes_on_the_results": {"notes": ["Within 1.5 eV of the Fermi level the density of states, per eV and atom and averaged over about 0.1 eV, is highest (1.41) at −1.20 eV. Within 1.5 eV of the Fermi level it is lowest (0.26) at +0.55 eV."]}, "run_times": {"this_property": ["Our DFT code, r²SCAN single point with density of states, 2 runs (12 atoms, 8×8×8 k-mesh, 14×14×14 k-mesh for the density of states): 52 to 75 s each on 16 vCPUs (Intel Xeon).", "Of these, the runs added for the analysis of the shells (methods run: r²SCAN) used 14 vCPU-minutes.", "Of these, the runs added for the analysis of the Fermi level (methods run: r²SCAN) used 20 vCPU-minutes.", "A calculation may also rest on runs that weren't added for it."]}}